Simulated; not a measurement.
{"formula": "La2Pd3AuSi4", "space_group": "P-4m2", "property": "electric field gradients and quadrupole couplings", "method": {"name": "r²SCAN", "program": "our DFT code", "known_error": "These runs use's own PAW data, which differ from the ground state's."}, "notes": ["The gradients are for atoms at rest. Vzz is the tensor's principal value of largest size. A coupling is the size of eQVzz/h, for the isotope's tabulated quadrupole moment Q (Stone, IAEA, INDC(NDS)-0833, 2021). A site's number counts its element's sites in the structure's order.", "Spin–orbit coupling is left out, which can move the gradients at and beside Au. In our tests it moved some heavy elements' by next to nothing, and Bi's in Bi₂Se₃ by over half."], "caution": "Some of these results are doubtful; see the notes after them.", "values": {"sites": {"La": {"Vzz_1e21_V_per_m2": 3.19, "asymmetry": 0.29, "isotope": "139La", "quadrupole_coupling_size_MHz": 15.9, "highest_NQR_line_MHz": 3.37}, "Pd1": {"Vzz_1e21_V_per_m2": -1.17, "asymmetry": 0.0, "isotope": "105Pd", "quadrupole_coupling_size_MHz": 18.7, "highest_NQR_line_MHz": 5.61}, "Pd2": {"Vzz_1e21_V_per_m2": -0.89, "asymmetry": 0.08, "isotope": "105Pd", "quadrupole_coupling_size_MHz": 14.1, "highest_NQR_line_MHz": 4.24}, "Au": {"Vzz_1e21_V_per_m2": -8.3, "asymmetry": 0.0, "Vzz_axis": "along c", "isotope": "197Au", "quadrupole_coupling_size_MHz": 110, "highest_NQR_line_MHz": 54.9}, "Si1": {"Vzz_1e21_V_per_m2": -3.88, "asymmetry": 0.0}, "Si2": {"Vzz_1e21_V_per_m2": -3.76, "asymmetry": 0.0}, "Si3": {"Vzz_1e21_V_per_m2": -0.73, "asymmetry": 0.41}}}, "structure": {"cell": {"a": 4.306, "c": 10.043}, "sites": [["La", "2g", 0, 0.5, 0.2554], ["Pd", "1a", 0, 0, 0], ["Pd", "2g", 0, 0.5, 0.6175], ["Au", "1b", 0.5, 0.5, 0], ["Si", "1c", 0.5, 0.5, 0.5], ["Si", "1d", 0, 0, 0.5], ["Si", "2g", 0, 0.5, 0.8642]], "relaxed_in": "r²SCAN", "starting_structure": "a calculated one from the Alexandria database"}, "ground_state": {"method": "r²SCAN", "program": "our DFT code", "energy_above_hull_meV_per_atom": 14, "magnetic_order": "none"}, "notes_on_the_results": {"notes": ["By Löwdin's projections in our DFT code, Au's d orbitals hold 9.52 electrons, and dxy + dx²−y² − (dxz + dyz)/2 − dz² is +0.02, with z along the axis of Vzz. These counts move charge from anions to cations, so they compare only between sites with like neighbours, and to about 0.03 electron. A positive imbalance makes Vzz more positive, but uneven p orbitals, which aren't counted, often outweigh it.", "The gradient at Pd1 and Pd2 is what is left of large parts that cancel. In our repeats of gradients over 0.3 × 10²¹ V/m² that passed our other checks, our DFT code's and VASP's sizes differed by over a quarter at 3 of 36 sites of Pd.", "The gradient at Au is less sure than the known error says. Those of linear gold(I) were 11 to 38% too small, and those of square-planar gold(III) up to 1.9 mm/s off, most of all where the measured one is near zero.", "At La, Pd1, Pd2, Si1, Si2 and Si3, a coarser mesh of k-points may change the gradient by up to a quarter, or by 0.04 × 10²¹ V/m² where it is small."]}, "run_times": {"this_property": ["Our DFT code, r²SCAN single point with electric field gradients (10 atoms, 2,250 k-points): 82 s on 4 vCPUs (Intel Xeon).", "Our DFT code, r²SCAN single point with electric field gradients on a coarser k-mesh as a check (10 atoms, 968 k-points): 82 s on 4 vCPUs (Intel Xeon).", "Our DFT code, r²SCAN single point (10 atoms, 486 k-points): 38 s on 4 vCPUs (AMD EPYC).", "Together these used 13 vCPU-minutes."]}}